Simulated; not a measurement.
{"formula": "TaMoIr2", "space_group": "I4/mmm", "property": "Bader charges", "method": {"name": "r²SCAN, with Bader's analysis of the density", "program": "our DFT code", "known_error": "In our tests on over 100 crystals, our DFT code's and VASP's mean charges of an element differed by 0.01 e in the median, and by about 0.3 e at most, in perchlorates, where our DFT code's match a calculation with all the electrons."}, "notes": ["A Bader charge is not an oxidation state: in a salt it's usually smaller, and in an alloy it also counts how the atoms share the space.", "Our own script averages the atoms' charges, and gives any maximum of the density on a bond between two like atoms of a non-metal or metalloid to those atoms.", "Electrons between the atoms, as in an electride, count as an atom's unless the density has a maximum there.", "The values leave out spin–orbit coupling."], "values": {"mean_charges_e": {"Ta": 1.43, "Mo": 0.7, "Ir": -1.06}, "mean_basin_volumes_Å3": {"Ta": 12.2, "Mo": 13.3, "Ir": 17.8}}, "structure": {"cell": {"a": 3.961, "c": 7.786}, "sites": [["Ta", "2a", 0, 0, 0], ["Mo", "2b", 0, 0, 0.5], ["Ir", "4d", 0, 0.5, 0.25]], "relaxed_in": "r²SCAN", "starting_structure": "a calculated one from the Alexandria database"}, "ground_state": {"method": "r²SCAN", "program": "our DFT code", "energy_above_hull_meV_per_atom": 55, "magnetic_order": "none"}, "run_times": {"this_property": ["Our DFT code, r²SCAN single point with Bader charges (4 atoms, 3,456 k-points): 20 s on 4 vCPUs (Intel Xeon)."]}}